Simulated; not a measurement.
{"formula": "AgTe3I", "space_group": "Pmna", "property": "band gap", "method": {"name": "HSE06, without phonons or spin–orbit coupling, but for the values that name the coupling", "program": "dft", "known_error": "In our tests on 80 compounds of Cu or Ag, HSE06 missed the measured gap by 0.35 eV on average, and was usually too narrow."}, "notes": ["The change that spin–orbit coupling makes to the gap is from HSE06 made self-consistent with it.", "Coordinates of k are in the reciprocal axes of the conventional cell."], "structure": {"cell": {"a": 16.315, "b": 4.724, "c": 8.851}, "sites": [["Ag", "4g", 0.25, 0.2977, 0.25], ["Te", "4h", 0, 0.3675, 0.2168], ["Te", "8i", 0.1257, 0.3563, 0.6378], ["I", "4e", 0.1746, 0, 0]], "relaxed_in": "r²SCAN+rVV10", "starting_structure": "a calculated one from the Materials Project"}, "values": {"band_gap_eV": 1.55, "gap_type": "direct", "valence_top_at": "zone-boundary point k = (0, 0.5, 0)", "conduction_bottom_at": "zone-boundary point k = (0, 0.5, 0)", "least_direct_gap_eV": 1.55, "band_gap_with_spin_orbit_eV": 1.49, "least_direct_gap_with_spin_orbit_eV": 1.49}, "ground_state": {"method": "r²SCAN+rVV10", "program": "dft", "energy_above_hull_meV_per_atom": 2, "band_gap_eV": 1.09, "band_gap_with_spin_orbit_eV": 1.05, "magnetic_order": "none"}, "run_times": {"this_property": ["HSE06 single point with band energies (20 atoms, 20 k-points, bands at 7 k-points): 61 s on 32 vCPUs (Intel Xeon).", "HSE06 single point with band energies (20 atoms, 6 k-points, bands at 1 k-point): 27 s on 16 vCPUs (Intel Xeon).", "HSE06+SOC single point with band energies (20 atoms, 6 k-points, bands at 1 k-point): 2.5 min on 32 vCPUs (Intel Xeon).", "Together these used 2.0 vCPU-hours."]}}